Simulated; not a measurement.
{"formula": "DyAuAl", "space_group": "Pnma", "property": "surface energy and work function", "of": {"face": "(0 0 1)", "termination": "Dy, with Au at 0.80 Å beneath it as cut"}, "method": {"name": "r²SCAN on a slab", "program": "our DFT code", "known_error": "In our r²SCAN tests, work functions were 0.2 eV too low on average and up to 0.7 (37 faces of 16 crystals), and five elements' mean surface energies within 21% of measurement; compounds' are untested."}, "notes": ["The surface stress is rough: in our test on one face of a metal, it went from 0.8 to 1.9 N/m with the mesh and the thickness.", "The cut breaks 18.8 Dy–Al (3.10 to 3.18 Å), 18.8 Dy–Au (3.11 to 3.46 Å), 6.3 Au–Al (2.66 Å) and 6.3 Dy–Dy (3.68 Å) bonds per nm², for the two new faces together.", "The slab is bare and stoichiometric. A learned potential (PET-OMat) chose its cut and starting positions, from which r²SCAN relaxed it. A reconstruction may have been missed, and no other thickness was tried.", "The values leave out spin–orbit coupling.", "The remaining notes are on the crystal's structure and ground state.", "Dy is calculated as trivalent, with its 4f electrons held in the core, so their moment and levels are left out. Its PAW file is pslibrary's, regenerated with an added f projector that was set by agreement with VASP.", "The ground state's values with spin–orbit coupling are our DFT code's without it, plus the changes that VASP finds in r²SCAN, since our DFT code can't add it with our PAW files that hold 4f electrons in the core."], "structure": {"cell": {"a": 7.187, "b": 4.437, "c": 7.739}, "sites": [["Dy", "4c", 0.0083, 0.25, 0.1977], ["Au", "4c", 0.2871, 0.25, 0.9057], ["Al", "4c", 0.1729, 0.25, 0.5785]], "relaxed_in": "r²SCAN", "starting_structure": "a calculated one from the Materials Project", "slab": {"atoms": 24, "thickness_A": 15.5, "surface_cell": {"a": 4.44, "b": 7.19, "gamma": 90.0}}}, "values": {"surface_energy_J_per_m2": 1.53, "work_function_eV": 3.33, "tensile_surface_stress_averaged_over_directions_N_per_m": 2.3, "outer_atoms_move_out_from_slab_middle_A": {"Dy": -0.18}}, "ground_state": {"method": "r²SCAN", "program": "our DFT code", "energy_above_hull_meV_per_atom": 0, "magnetic_order_without_4f_moments": "none"}, "run_times": {"this_property": ["The learned potential PET-OMat, first guess at the structure, which DFT may not use (12 atoms): 8 s on 4 vCPUs (AMD EPYC).", "The learned potential PET-OMat, screening and relaxations of candidate slabs, 3 runs (at most 112 atoms): from 36 s (1 face) to 2.8 min (14 faces) on 16 vCPUs, summing to 4.2 min.", "Our DFT code, r²SCAN relaxation in a fixed cell, 3 runs (24 atoms, cell with vacuum, 5 steps): from 24 s (36 k-points) to 52 s (54 k-points) on 16 vCPUs, summing to 2.0 min.", "Our DFT code, r²SCAN single point, 6 runs: from 20 s (12 atoms, 910 k-points) to 91 s (24 atoms, 104 k-points, cell with vacuum) on 16 vCPUs (Intel Xeon), summing to 5.1 min.", "Together these used 3.0 vCPU-hours.", "These runs were for 3 cuts of its faces together."]}}